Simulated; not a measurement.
{"material": "Ti₂AlN on Cd₂SeTe(001)", "family": "semiconductors under one contact", "design": {"semiconductor": "Cd2SeTe", "face": "(001)", "contact": "Ti2AlN"}, "name": "Ti₂AlN on Cd₂SeTe(001)", "semiconductor": "Cd2SeTe", "semiconductor_face": "(001)", "contact": "Ti2AlN", "contact_structure": "MAX phase", "contact_space_group": "P6_3/mmc", "spin": "none, so any magnetic order is left out", "terminating_element": null, "segregated_element": null, "method": "Periodic cells of alternating semiconductor and contact, each with two interfaces and its own orientation of the contact, which takes the strain. The learned potential PET-MAD chose each cell's endings and arrangement. Our DFT code then relaxed all but the semiconductor's middle in r²SCAN (PAW, 480 eV). A barrier joins r²SCAN's Fermi level to the bulk's HSE06 band edges through the electrostatic potential in that middle, with spin–orbit coupling in the valence edge. It and the interface energy are means of the cell's two interfaces. The interface energy is against the bulk semiconductor and the strained contact, whose strain energy is the learned potential's, at the chemical potentials given, which are in the middle of any range that is left free, and against the pure element for any added atoms. That with no reservoir has each cell at the potentials that favour it least, of those that the two crystals allow with the difference between the two mixed elements held as given. A relaxation has settled once its forces are under 0.12 eV/Å and the next step promises under 0.03 eV, or once they are under 0.35 eV/Å and two steps have gained under 0.03 eV.", "check_against_measurements": {"summary": "The calculated electron barriers were compared with 84 published values, for cleanly laid metals and a few silicides on 16 semiconductors, and their difference between two semiconductors under one contact was 0.42 eV off (root mean square), or 0.38 eV without two partly finished cases. Diamond, SiC, GaN and ZnO were then set aside, as their barriers had been 0.6 to 1.2 eV off in separate checks of changing the contact, and on the other eleven it was 0.30 eV off, against 0.58 eV for predicting none, with barriers that were 0.16 eV too low on average, and nearly 0.4 eV on ZnS, ZnTe and CdTe. The difference between two contacts on one III–V crystal was worse than predicting none, and so was that between two nitrides or other such compounds on Si or Ge. On Ge, counting a later comparison, six of the seven contacts that were calculated under 0.35 eV measure 0.49 to 0.60. The ordered alloys, InAs, GaSb, AlSb, AlP, BP, BAs, BeTe, CdSe, the polar faces of CdS, compound contacts on any of these but Si and Ge, hole barriers, interface energies and the effect of changing the face are unchecked.", "properties": {"electron barrier": {"bar": "missed, with an error in a change of 0.42 eV, against a bar of 0.40 and 1.50 for predicting no change, once two partly finished cases are counted", "least_change_taken_as_resolved": "0.45 eV"}}, "failed": {"a barrier's change between two contacts on one III–V crystal": "an error in a change of 0.22 eV, against a bar of 0.40 and 0.17 for predicting no change", "a barrier's change between two nitrides or other such compounds on Si or Ge": "an error in a change of 0.36 eV, against a bar of 0.40 and 0.26 for predicting no change"}}, "notes": ["every interface is clean and at 0 K; the search lets the outer 3 to 4 Å of each crystal mix, which for a reactive metal can take up most or all of the contact, as that may be only 11 Å thick", "the search is short and can miss the lowest arrangement, and the barriers have no image lowering or band bending", "the k-mesh is shifted to leave out the zone's centre, so states at a band's very edge aren't sampled; a negative barrier means that the Fermi level lies in the band, and its size is rough", "VASP supplied the band edges' small steps from the k-mesh to the true extrema, and the spin–orbit shift", "the two mixed elements' chemical potentials differ as the energies of formation of CdSe and CdTe do, or as nearly as the contact allows", "Cd₂SeTe is an ordered crystal, which stands for the alloy with equal parts", "a parent compound's calculated gap is 0.2 to 0.4 eV too narrow, so this crystal's is probably narrower than the real alloy's"], "caution": "Some of these results are doubtful; see the notes after them.", "electron_barrier_eV": -0.24, "hole_barrier_eV": 1.34, "hse06_band_gap_eV": 1.1, "interface_energy_J_per_m2": -0.81, "interface_energy_with_no_reservoir_J_per_m2": 1.22, "values_are": "means over the cells", "cells_without_a_result": 0, "barrier_standard_error_eV": 0.31, "barrier_standard_error_is": "from the difference between a cell's two interfaces", "chemical_potentials_against_the_elements_eV": {"Cd": -0.55, "Se": -0.95, "Te": -0.55, "Ti": -0.86, "Al": -1.73, "N": -1.73}, "cells": [{"contact_face": "(0001)", "contact_strains_percent": [6.9, 2.9], "area_angstrom2": 101.3, "formula": "Al36Cd40N48Se28Te21Ti96", "electron_barrier_eV": -0.24, "hole_barrier_eV": 1.34, "interface_energy_J_per_m2": -0.81, "rough_electron_barriers_at_the_semiconductors_upper_and_lower_faces_from_the_field_in_its_middle_eV": [-0.56, 0.07], "depth_of_the_deepest_atom_whose_bonding_differs_from_the_bulks_angstrom": 4.7, "k_mesh": [4, 2, 1], "largest_force_eV_per_angstrom": 0.119, "relaxation_settled": true, "thickest_mixed_layer_angstrom": 0.0, "contact_atoms": 180, "contact_atoms_over_3.6_angstrom_from_the_semiconductors": 132, "structure_from_the_learned_potential": {"lattice_angstrom": [[4.5, 4.501, 0.0], [-13.501, 9.002, 0.0], [-0.184, -2.483, 51.49]], "species": ["Ti", "Ti", "Ti", "Ti", "Ti", "Ti", "Ti", "Ti", "Ti", "Ti", "Ti", "Ti", "N", "N", "N", "N", "N", "N", "N", "N", "N", "N", "N", "N", "Ti", "Ti", "Ti", "Ti", "Ti", "Ti", "Ti", "Ti", "Ti", "Ti", "Ti", "Ti", "Se", "Se", "Se", "Se", "Se", "Se", "Te", "Cd", "Cd", "Cd", "Cd", "Cd", "Te", "Te", "Te", "Te", "Te", "Cd", "Cd", "Cd", "Cd", "Cd", "Se", "Se", "Se", "Se", "Se", "Cd", "Cd", "Cd", "Cd", "Cd", "Te", "Te", "Te", "Te", "Te", "Cd", "Cd", "Cd", "Cd", "Cd", "Se", "Se", "Se", "Se", "Se", "Cd", "Cd", "Cd", "Cd", "Cd", "Te", "Te", "Te", "Te", "Te", "Cd", "Cd", "Cd", "Cd", "Cd", "Se", "Se", "Se", "Se", "Se", "Cd", "Cd", "Cd", "Cd", "Cd", "Te", "Te", "Te", "Te", "Te", "Cd", "Cd", "Cd", "Cd", "Cd", "Se", "Se", "Se", "Se", "Se", "Se", "Se", "Ti", "Ti", "Ti", "Ti", "Ti", "Ti", "Ti", "Ti", "Ti", "Ti", "Ti", "Ti", "N", "N", "N", "N", "N", "N", "N", "N", "N", "N", "N", "N", "Ti", "Ti", "Ti", "Ti", "Ti", "Ti", "Ti", "Ti", "Ti", "Ti", "Ti", "Ti", "Al", "Al", "Al", "Al", "Al", "Al", "Al", "Al", "Al", "Al", "Al", "Al", "Ti", "Ti", "Ti", "Ti", "Ti", "Ti", "Ti", "Ti", "Ti", "Ti", "Ti", "Ti", "N", "N", "N", "N", "N", "N", "N", "N", "N", "N", "N", "N", "Ti", "Ti", "Ti", "Ti", "Ti", "Ti", "Ti", "Ti", "Ti", "Ti", "Ti", "Ti", "Al", "Al", "Al", "Al", "Al", "Al", "Al", "Al", "Al", "Al", "Al", "Al", "Ti", "Ti", "Ti", "Ti", "Ti", "Ti", "Ti", "Ti", "Ti", "Ti", "Ti", "Ti", "N", "N", "N", "N", "N", "N", "N", "N", "N", "N", "N", "N", "Ti", "Ti", "Ti", "Ti", "Ti", "Ti", "Ti", "Ti", "Ti", "Ti", "Ti", "Ti", "Al", "Al", "Al", "Al", "Al", "Al", "Al", "Al", "Al", "Al", "Al", "Al"], "cartesian_positions_angstrom": [[-0.991, 0.77, -18.288], [1.259, 3.019, -18.286], [0.512, 6.029, -18.242], [-11.485, 8.992, -18.23], [-1.736, 3.78, -18.233], [-9.236, 11.241, -18.217], [-4.728, 4.518, -18.174], [-2.496, 6.75, -18.169], [-8.504, 8.24, -18.135], [-6.251, 10.492, -18.129], [-5.506, 7.498, -18.124], [-7.757, 5.253, -18.115], [1.772, 4.773, -17.253], [-0.493, 2.536, -17.19], [-8.759, 13.036, -17.165], [-11.019, 10.772, -17.161], [-3.448, 3.253, -17.112], [-1.201, 5.49, -17.113], [-1.983, 8.487, -17.052], [-4.224, 6.227, -17.048], [-8.022, 10.009, -17.051], [-10.276, 7.765, -17.046], [-7.257, 6.988, -17.005], [-5.003, 9.236, -17.003], [0.745, 1.272, -16.155], [2.993, 3.534, -16.131], [-0.709, 7.262, -16.045], [-2.2, 1.985, -16.053], [0.093, 4.258, -16.049], [-9.816, 9.538, -15.965], [-7.559, 11.815, -15.96], [-3.73, 7.963, -15.944], [-5.963, 5.697, -15.933], [-2.906, 4.96, -15.941], [-6.809, 8.768, -15.912], [-9.051, 6.528, -15.858], [-4.592, 4.314, -14.203], [-1.42, 3.584, -14.212], [-6.387, 10.549, -14.168], [-8.566, 8.342, -14.147], [-11.817, 9.279, -14.15], [1.917, 4.693, -14.161], [-3.238, 9.605, -13.841], [-9.55, 11.376, -13.672], [-5.566, 7.346, -13.57], [-2.196, 6.599, -13.429], [-2.172, 2.015, -11.931], [-6.556, 11.232, -11.424], [-4.31, 6.788, -11.145], [-0.265, 6.637, -11.118], [0.373, 2.208, -11.015], [-9.201, 11.27, -10.901], [-8.491, 6.822, -10.735], [-4.572, 4.474, -9.475], [-0.116, 4.4, -9.32], [-4.403, 8.948, -9.286], [-0.09, 0.144, -9.23], [-9.022, 8.978, -9.095], [-11.312, 8.998, -7.765], [-6.676, 4.485, -7.796], [-6.671, 9.025, -7.793], [2.166, 4.509, -7.811], [-2.358, 4.484, -7.864], [-6.75, 11.252, -6.324], [-2.25, 6.751, -6.324], [-6.75, 6.751, -6.324], [-11.251, 11.252, -6.324], [-2.25, 2.25, -6.324], [-9.0, 6.751, -4.631], [0.0, 6.751, -4.631], [-4.5, 6.751, -4.631], [-9.0, 11.252, -4.631], [0.0, 2.25, -4.631], [-9.0, 9.002, -2.94], [-4.5, 4.501, -2.94], [-4.5, 9.002, -2.94], [0.0, 0.0, -2.94], [0.0, 4.501, -2.94], [-11.251, 9.002, -1.47], [-6.75, 4.501, -1.47], [-6.75, 9.002, -1.47], [2.25, 4.501, -1.47], [-2.25, 4.501, -1.47], [-6.75, 11.252, 0.0], [-2.25, 6.751, 0.0], [-6.75, 6.751, 0.0], [-11.251, 11.252, 0.0], [-2.25, 2.25, 0.0], [-9.0, 6.751, 1.693], [0.0, 6.751, 1.693], [-4.5, 6.751, 1.693], [-9.0, 11.252, 1.693], [0.0, 2.25, 1.693], [-9.0, 9.002, 3.384], [-4.5, 4.501, 3.384], [-4.5, 9.002, 3.384], [0.0, 0.0, 3.384], [0.0, 4.501, 3.384], [-11.251, 9.002, 4.854], [-6.75, 4.501, 4.854], [-6.75, 9.002, 4.854], [2.25, 4.501, 4.854], [-2.25, 4.501, 4.854], [-6.75, 11.252, 6.324], [-2.25, 6.751, 6.324], [-6.75, 6.751, 6.324], [-11.251, 11.252, 6.324], [-2.25, 2.25, 6.324], [-8.974, 6.806, 8.091], [-0.072, 6.606, 8.232], [-4.507, 6.878, 8.012], [-8.978, 11.232, 7.995], [-0.005, 2.68, 7.97], [-0.109, 0.246, 9.072], [-8.167, 9.077, 9.57], [-4.671, 4.584, 9.478], [-4.538, 9.078, 9.733], [-0.328, 6.224, 11.071], [-2.476, 8.955, 11.434], [-6.29, 7.887, 11.545], [-2.856, 4.306, 11.569], [-7.19, 11.115, 11.636], [0.521, 3.387, 11.674], [-9.702, 8.964, 11.706], [3.79, 4.625, 11.658], [-7.664, 9.297, 13.382], [-0.896, 4.746, 13.438], [-6.901, 6.236, 13.429], [-4.618, 8.521, 13.42], [-9.98, 7.083, 13.439], [-3.218, 2.556, 13.49], [-1.673, 7.724, 13.503], [-8.452, 12.295, 13.497], [-0.138, 1.788, 13.52], [2.099, 3.999, 13.521], [-3.896, 5.499, 13.551], [-10.656, 10.053, 13.629], [-8.157, 7.516, 14.495], [-5.901, 9.766, 14.499], [-5.179, 6.782, 14.535], [-1.415, 3.014, 14.556], [-2.169, 6.006, 14.57], [0.841, 5.265, 14.561], [-4.431, 3.763, 14.569], [-2.914, 9.021, 14.585], [-8.904, 10.543, 14.582], [-11.184, 8.276, 14.582], [1.572, 2.296, 14.644], [3.836, 4.536, 14.676], [-6.419, 8.031, 15.613], [-8.676, 5.782, 15.617], [-5.676, 5.021, 15.651], [-3.432, 7.278, 15.656], [-0.424, 6.509, 15.669], [-7.157, 11.007, 15.655], [-2.662, 4.265, 15.673], [-9.388, 8.759, 15.665], [-1.928, 1.288, 15.683], [0.32, 3.542, 15.698], [-12.418, 9.52, 15.716], [-10.158, 11.787, 15.726], [-0.188, 1.798, 17.895], [-10.654, 10.016, 17.892], [2.06, 4.05, 17.896], [-8.4, 12.266, 17.891], [-9.917, 7.024, 17.863], [-6.932, 6.298, 17.855], [-3.932, 5.532, 17.872], [-7.659, 9.275, 17.861], [-4.693, 8.541, 17.855], [-1.678, 7.783, 17.872], [-3.184, 2.534, 17.882], [-0.931, 4.789, 17.884], [-12.419, 9.526, 20.08], [-9.416, 8.772, 20.076], [-10.169, 11.776, 20.078], [-7.166, 11.022, 20.078], [-4.171, 10.276, 20.071], [-5.675, 5.028, 20.07], [-2.676, 4.278, 20.078], [-6.421, 8.025, 20.074], [-3.425, 7.278, 20.069], [-0.425, 6.528, 20.078], [2.576, 5.78, 20.085], [0.326, 3.529, 20.084], [3.83, 4.526, 21.18], [-11.169, 8.274, 21.178], [1.58, 2.276, 21.18], [-8.919, 10.525, 21.178], [-5.918, 9.774, 21.177], [-2.923, 9.027, 21.172], [-4.427, 3.779, 21.177], [-8.169, 7.523, 21.176], [-5.173, 6.776, 21.174], [-2.177, 6.029, 21.177], [0.825, 5.279, 21.184], [-1.425, 3.029, 21.183], [-0.17, 1.775, 22.282], [-10.668, 10.024, 22.28], [2.08, 4.024, 22.282], [-8.418, 12.274, 22.28], [-9.918, 7.022, 22.28], [-6.92, 6.272, 22.278], [-3.924, 5.527, 22.279], [-7.668, 9.272, 22.28], [-4.67, 8.523, 22.278], [-1.674, 7.777, 22.278], [-3.175, 2.528, 22.283], [-0.925, 4.778, 22.282], [-12.41, 9.517, 24.478], [-9.408, 8.763, 24.479], [-10.16, 11.766, 24.478], [-7.158, 11.013, 24.479], [-4.158, 10.262, 24.481], [-5.663, 5.016, 24.482], [-2.668, 4.272, 24.481], [-6.409, 8.012, 24.481], [-3.413, 7.267, 24.482], [-0.418, 6.523, 24.481], [2.586, 5.771, 24.479], [0.336, 3.52, 24.478], [-0.172, 1.774, 26.675], [-10.668, 10.019, 26.677], [2.078, 4.024, 26.675], [-8.418, 12.269, 26.676], [-9.916, 7.014, 26.681], [-6.919, 6.265, 26.687], [-3.925, 5.522, 26.687], [-7.666, 9.265, 26.681], [-4.669, 8.516, 26.686], [-1.674, 7.773, 26.687], [-3.177, 2.527, 26.68], [-0.927, 4.777, 26.68], [3.827, 4.526, 27.77], [-11.17, 8.268, 27.776], [1.576, 2.276, 27.772], [-8.919, 10.52, 27.776], [-5.918, 9.765, 27.785], [-2.923, 9.019, 27.792], [-4.428, 3.777, 27.788], [-8.168, 7.514, 27.785], [-5.173, 6.768, 27.792], [-2.178, 6.027, 27.788], [0.821, 5.281, 27.774], [-1.428, 3.031, 27.775], [-12.422, 9.525, 28.87], [-9.417, 8.764, 28.877], [-10.172, 11.775, 28.871], [-7.167, 11.015, 28.879], [-4.17, 10.264, 28.892], [-5.676, 5.021, 28.901], [-2.68, 4.279, 28.888], [-6.42, 8.014, 28.891], [-3.426, 7.271, 28.898], [-0.429, 6.529, 28.888], [2.572, 5.782, 28.868], [0.322, 3.532, 28.872], [-0.203, 1.801, 31.048], [-10.662, 10.014, 31.047], [2.062, 4.068, 31.048], [-8.413, 12.274, 31.045], [-9.906, 7.008, 31.09], [-6.931, 6.27, 31.129], [-3.944, 5.538, 31.122], [-7.664, 9.248, 31.091], [-4.683, 8.516, 31.13], [-1.696, 7.787, 31.122], [-3.192, 2.55, 31.086], [-0.95, 4.804, 31.084]]}, "structure_relaxed_in_r2scan": {"lattice_angstrom": [[4.5, 4.501, 0.0], [-13.501, 9.002, 0.0], [-0.175, -2.49, 51.525]], "species": ["Ti", "Ti", "Ti", "Ti", "Ti", "Ti", "Ti", "Ti", "Ti", "Ti", "Ti", "Ti", "N", "N", "N", "N", "N", "N", "N", "N", "N", "N", "N", "N", "Ti", "Ti", "Ti", "Ti", "Ti", "Ti", "Ti", "Ti", "Ti", "Ti", "Ti", "Ti", "Se", "Se", "Se", "Se", "Se", "Se", "Te", "Cd", "Cd", "Cd", "Cd", "Cd", "Te", "Te", "Te", "Te", "Te", "Cd", "Cd", "Cd", "Cd", "Cd", "Se", "Se", "Se", "Se", "Se", "Cd", "Cd", "Cd", "Cd", "Cd", "Te", "Te", "Te", "Te", "Te", "Cd", "Cd", "Cd", "Cd", "Cd", "Se", "Se", "Se", "Se", "Se", "Cd", "Cd", "Cd", "Cd", "Cd", "Te", "Te", "Te", "Te", "Te", "Cd", "Cd", "Cd", "Cd", "Cd", "Se", "Se", "Se", "Se", "Se", "Cd", "Cd", "Cd", "Cd", "Cd", "Te", "Te", "Te", "Te", "Te", "Cd", "Cd", "Cd", "Cd", "Cd", "Se", "Se", "Se", "Se", "Se", "Se", "Se", "Ti", "Ti", "Ti", "Ti", "Ti", "Ti", "Ti", "Ti", "Ti", "Ti", "Ti", "Ti", "N", "N", "N", "N", "N", "N", "N", "N", "N", "N", "N", "N", "Ti", "Ti", "Ti", "Ti", "Ti", "Ti", "Ti", "Ti", "Ti", "Ti", "Ti", "Ti", "Al", "Al", "Al", "Al", "Al", "Al", "Al", "Al", "Al", "Al", "Al", "Al", "Ti", "Ti", "Ti", "Ti", "Ti", "Ti", "Ti", "Ti", "Ti", "Ti", "Ti", "Ti", "N", "N", "N", "N", "N", "N", "N", "N", "N", "N", "N", "N", "Ti", "Ti", "Ti", "Ti", "Ti", "Ti", "Ti", "Ti", "Ti", "Ti", "Ti", "Ti", "Al", "Al", "Al", "Al", "Al", "Al", "Al", "Al", "Al", "Al", "Al", "Al", "Ti", "Ti", "Ti", "Ti", "Ti", "Ti", "Ti", "Ti", "Ti", "Ti", "Ti", "Ti", "N", "N", "N", "N", "N", "N", "N", "N", "N", "N", "N", "N", "Ti", "Ti", "Ti", "Ti", "Ti", "Ti", "Ti", "Ti", "Ti", "Ti", "Ti", "Ti", "Al", "Al", "Al", "Al", "Al", "Al", "Al", "Al", "Al", "Al", "Al", "Al"], "cartesian_positions_angstrom": [[-0.992, 0.774, -18.288], [1.249, 3.016, -18.289], [0.512, 6.035, -18.249], [-11.495, 8.998, -18.237], [-1.734, 3.787, -18.227], [-9.238, 11.242, -18.209], [-4.732, 4.538, -18.18], [-2.499, 6.756, -18.164], [-8.519, 8.233, -18.145], [-6.242, 10.495, -18.133], [-5.519, 7.498, -18.115], [-7.757, 5.256, -18.114], [1.774, 4.77, -17.262], [-0.501, 2.551, -17.183], [-8.759, 13.052, -17.138], [-11.034, 10.763, -17.142], [-3.46, 3.255, -17.115], [-1.203, 5.494, -17.1], [-1.976, 8.483, -17.042], [-4.23, 6.238, -17.043], [-8.025, 10.005, -17.051], [-10.284, 7.769, -17.05], [-7.264, 6.994, -16.998], [-5.003, 9.236, -16.992], [0.74, 1.283, -16.125], [2.982, 3.536, -16.144], [-0.694, 7.25, -16.051], [-2.21, 1.973, -16.07], [0.109, 4.279, -16.052], [-9.815, 9.513, -15.969], [-7.548, 11.815, -15.966], [-3.734, 7.97, -15.964], [-5.953, 5.68, -15.936], [-2.92, 4.951, -15.952], [-6.829, 8.767, -15.925], [-9.051, 6.522, -15.86], [-4.564, 4.316, -14.184], [-1.385, 3.556, -14.226], [-6.388, 10.533, -14.165], [-8.565, 8.33, -14.143], [-11.815, 9.277, -14.127], [1.91, 4.709, -14.178], [-3.232, 9.59, -13.842], [-9.543, 11.375, -13.696], [-5.528, 7.327, -13.592], [-2.182, 6.57, -13.462], [-2.179, 1.991, -11.971], [-6.554, 11.275, -11.47], [-4.301, 6.783, -11.106], [-0.26, 6.645, -11.08], [0.354, 2.212, -10.979], [-9.203, 11.269, -10.883], [-8.49, 6.826, -10.72], [-4.574, 4.482, -9.457], [-0.127, 4.411, -9.303], [-4.408, 8.953, -9.28], [-0.096, 0.139, -9.214], [-9.023, 8.972, -9.076], [-11.316, 8.999, -7.743], [-6.683, 4.486, -7.769], [-6.671, 9.026, -7.767], [2.162, 4.508, -7.783], [-2.359, 4.486, -7.826], [-6.75, 11.252, -6.324], [-2.25, 6.751, -6.324], [-6.75, 6.751, -6.324], [-11.251, 11.252, -6.324], [-2.25, 2.25, -6.324], [-9.0, 6.751, -4.631], [0.0, 6.751, -4.631], [-4.5, 6.751, -4.631], [-9.0, 11.252, -4.631], [0.0, 2.25, -4.631], [-9.0, 9.002, -2.94], [-4.5, 4.501, -2.94], [-4.5, 9.002, -2.94], [0.0, 0.0, -2.94], [0.0, 4.501, -2.94], [-11.251, 9.002, -1.47], [-6.75, 4.501, -1.47], [-6.75, 9.002, -1.47], [2.25, 4.501, -1.47], [-2.25, 4.501, -1.47], [-6.75, 11.252, 0.0], [-2.25, 6.751, 0.0], [-6.75, 6.751, 0.0], [-11.251, 11.252, 0.0], [-2.25, 2.25, 0.0], [-9.0, 6.751, 1.693], [0.0, 6.751, 1.693], [-4.5, 6.751, 1.693], [-9.0, 11.252, 1.693], [0.0, 2.25, 1.693], [-9.0, 9.002, 3.384], [-4.5, 4.501, 3.384], [-4.5, 9.002, 3.384], [0.0, 0.0, 3.384], [0.0, 4.501, 3.384], [-11.251, 9.002, 4.854], [-6.75, 4.501, 4.854], [-6.75, 9.002, 4.854], [2.25, 4.501, 4.854], [-2.25, 4.501, 4.854], [-6.75, 11.252, 6.324], [-2.25, 6.751, 6.324], [-6.75, 6.751, 6.324], [-11.251, 11.252, 6.324], [-2.25, 2.25, 6.324], [-8.971, 6.814, 8.086], [-0.052, 6.654, 8.198], [-4.501, 6.934, 8.013], [-8.979, 11.228, 7.996], [-0.001, 2.662, 7.961], [-0.122, 0.236, 9.123], [-8.096, 9.07, 9.616], [-4.693, 4.632, 9.511], [-4.477, 9.15, 9.868], [-0.322, 6.203, 11.066], [-2.309, 8.945, 11.375], [-6.257, 7.869, 11.51], [-2.806, 4.298, 11.543], [-7.209, 11.116, 11.63], [0.574, 3.336, 11.655], [-9.7, 8.93, 11.671], [3.747, 4.643, 11.682], [-7.699, 9.305, 13.351], [-0.89, 4.708, 13.409], [-6.921, 6.228, 13.4], [-4.622, 8.53, 13.407], [-9.966, 7.057, 13.409], [-3.218, 2.551, 13.468], [-1.709, 7.713, 13.483], [-8.444, 12.28, 13.503], [-0.135, 1.776, 13.507], [2.107, 3.991, 13.498], [-3.893, 5.516, 13.505], [-10.667, 10.054, 13.599], [-8.156, 7.511, 14.464], [-5.911, 9.752, 14.47], [-5.198, 6.792, 14.478], [-1.434, 3.003, 14.526], [-2.187, 5.993, 14.539], [0.841, 5.266, 14.528], [-4.441, 3.768, 14.511], [-2.921, 9.015, 14.553], [-8.928, 10.527, 14.565], [-11.167, 8.281, 14.55], [1.57, 2.293, 14.634], [3.833, 4.535, 14.662], [-6.431, 8.022, 15.588], [-8.681, 5.777, 15.592], [-5.679, 5.025, 15.618], [-3.45, 7.275, 15.631], [-0.443, 6.508, 15.632], [-7.163, 11.005, 15.626], [-2.67, 4.264, 15.644], [-9.378, 8.75, 15.648], [-1.944, 1.299, 15.666], [0.317, 3.544, 15.663], [-12.425, 9.52, 15.698], [-10.164, 11.789, 15.706], [-0.198, 1.793, 17.876], [-10.673, 10.028, 17.879], [2.056, 4.055, 17.881], [-8.417, 12.276, 17.875], [-9.928, 7.02, 17.851], [-6.951, 6.296, 17.835], [-3.957, 5.551, 17.854], [-7.667, 9.281, 17.846], [-4.697, 8.55, 17.84], [-1.703, 7.797, 17.847], [-3.217, 2.547, 17.868], [-0.955, 4.81, 17.866], [-12.421, 9.528, 20.074], [-9.417, 8.771, 20.071], [-10.171, 11.776, 20.073], [-7.168, 11.023, 20.074], [-4.17, 10.273, 20.065], [-5.678, 5.028, 20.064], [-2.68, 4.279, 20.073], [-6.421, 8.024, 20.066], [-3.428, 7.278, 20.062], [-0.429, 6.532, 20.076], [2.574, 5.78, 20.079], [0.323, 3.53, 20.08], [3.829, 4.523, 21.176], [-11.167, 8.27, 21.173], [1.58, 2.273, 21.175], [-8.918, 10.52, 21.173], [-5.917, 9.769, 21.173], [-2.923, 9.023, 21.17], [-4.427, 3.777, 21.173], [-8.168, 7.519, 21.172], [-5.173, 6.773, 21.169], [-2.178, 6.026, 21.172], [0.825, 5.275, 21.177], [-1.426, 3.026, 21.178], [-0.169, 1.768, 22.277], [-10.666, 10.016, 22.274], [2.081, 4.018, 22.277], [-8.417, 12.267, 22.276], [-9.914, 7.014, 22.278], [-6.919, 6.266, 22.277], [-3.924, 5.521, 22.276], [-7.666, 9.265, 22.277], [-4.669, 8.516, 22.275], [-1.674, 7.771, 22.276], [-3.174, 2.521, 22.276], [-0.924, 4.772, 22.277], [-12.401, 9.503, 24.483], [-9.398, 8.748, 24.485], [-10.151, 11.754, 24.483], [-7.148, 10.998, 24.486], [-4.147, 10.248, 24.488], [-5.654, 5.002, 24.487], [-2.659, 4.26, 24.485], [-6.398, 7.997, 24.487], [-3.403, 7.252, 24.486], [-0.408, 6.51, 24.484], [2.594, 5.758, 24.481], [0.345, 3.508, 24.483], [-0.17, 1.77, 26.686], [-10.666, 10.016, 26.69], [2.079, 4.02, 26.687], [-8.416, 12.265, 26.691], [-9.914, 7.01, 26.697], [-6.917, 6.261, 26.701], [-3.923, 5.52, 26.698], [-7.663, 9.261, 26.696], [-4.668, 8.512, 26.7], [-1.674, 7.77, 26.698], [-3.175, 2.524, 26.692], [-0.924, 4.774, 26.693], [3.829, 4.525, 27.786], [-11.168, 8.267, 27.793], [1.579, 2.274, 27.785], [-8.916, 10.518, 27.793], [-5.916, 9.764, 27.803], [-2.92, 9.018, 27.808], [-4.426, 3.776, 27.8], [-8.166, 7.512, 27.802], [-5.171, 6.767, 27.808], [-2.176, 6.027, 27.802], [0.822, 5.28, 27.789], [-1.425, 3.03, 27.789], [-12.423, 9.527, 28.886], [-9.418, 8.77, 28.894], [-10.172, 11.779, 28.886], [-7.166, 11.019, 28.899], [-4.169, 10.268, 28.914], [-5.672, 5.023, 28.915], [-2.677, 4.284, 28.901], [-6.42, 8.016, 28.913], [-3.426, 7.274, 28.917], [-0.429, 6.533, 28.904], [2.573, 5.784, 28.882], [0.325, 3.534, 28.885], [-0.202, 1.814, 31.074], [-10.674, 10.03, 31.077], [2.057, 4.062, 31.073], [-8.428, 12.288, 31.07], [-9.919, 7.03, 31.116], [-6.936, 6.271, 31.152], [-3.958, 5.541, 31.151], [-7.682, 9.261, 31.117], [-4.688, 8.52, 31.157], [-1.706, 7.804, 31.149], [-3.198, 2.573, 31.11], [-0.961, 4.805, 31.105]]}}], "notes_on_the_results": {"notes": ["in cell 1 the two interfaces together are rich in the semiconductor's anions, as the search could choose among a face's endings and add atoms; a real contact with fewer to draw on could have another barrier", "at electron barriers under 0.14 eV the Fermi level is inside r²SCAN's own conduction band, whose electrons may hold the barrier up", "a negative interface energy may mean that the two crystals gain by reacting, or may come from where a free chemical potential was put in its range. The barrier is that of the arrangements found, and another search could give a different one", "the search could add or remove atoms at the chemical potentials given, as if from a reservoir, and the interface energy includes what that gained; had the two crystals been their only source, with pure elements left over or the alloy's proportions shifted, the same cells would give 1.22 J/m², or less if those elements reacted in turn", "along (001) this ordered alloy is a stack of pure planes, and the search tried only three of each face's four endings, so which parent compound's layer meets the contact, and a surplus of up to a plane, may come from that limit or from only a slight preference"]}, "run_times": ["structure search with the learned potential PET-MAD (269 atoms): 1,571 s on 16 vCPUs (AMD EPYC).", "r²SCAN relaxation in our DFT code (269 atoms): 1,104 s on 60 vCPUs (AMD EPYC).", "r²SCAN single point in our DFT code (269 atoms): 1,444 s on 60 vCPUs (Intel Xeon)."]}